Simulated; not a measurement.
{"formula": "GeV3O9", "space_group": "Cc", "property": "magnetic ordering temperature, exchange couplings and magnons", "method": {"name": "r²SCAN+U (U = 1 eV on V) fit to collinear orders' energies, with a classical Monte Carlo", "program": "The DFT code and UppASD 6.0.2", "known_error": "On oxides and fluorides with a U it was mostly too low, and came within a quarter of the measured ordering temperature for 7 of 9 in our first test but only 1 of 11 in a second, where it gave 0.1 to 2 times the measured one, and it was far too high for a ferromagnetic iodide."}, "notes": ["These values belong to the calculated collinear order, which may well not be the real one, and another order would have others.", "The couplings are from the energies of collinear orders, with the relaxed crystal held. 20 runs were made, in cells of up to 52 atoms. The k-meshes have 30 to 60 points.", "The Curie–Weiss temperature is much rougher than an ordering temperature, and can have the wrong sign where couplings compete.", "A coupling's neighbours are the number of such pairs that an atom of its first site has, on average.", "With the same couplings, quantum spins S would have mean-field and Curie–Weiss temperatures (S + 1)/S times as large as these classical ones.", "With a U the couplings and magnons may still be too strong. Classical spins order too low, which can hide that in the temperature.", "An element's sites are numbered as they come in the structure.", "The remaining notes are on the crystal's structure and ground state.", "r²SCAN+U can choose the wrong magnetic order, or give one to a crystal that really has none.", "A U can give moments to a compound with one d electron that really has none, as it does the metal SrVO₃, and VO₂, whose ions really pair."], "caution": "The crystal's structure or ground state is in some doubt; see the notes after the results.", "values": {"curie_temperature_K": 10, "mean_field_temperature_K": 15, "curie_weiss_temperature_K": 15, "model_keeps_the_order": true, "magnon_bandwidth_meV": 14, "spin_wave_stiffness_meV_Å2": 38, "exchange_stiffness_pJ_per_m": 0.08, "mean_spins_with_what_they_induce_μB": {"V1": 1.0}, "chief_couplings": [{"pair": "V1–V1", "distance_Å": 5.12, "neighbours": 2, "J_meV": 1.0}, {"pair": "V1–V1", "distance_Å": 6.02, "neighbours": 2, "J_meV": 0.56}, {"pair": "V1–V1", "distance_Å": 6.87, "neighbours": 2, "J_meV": 0.02}, {"pair": "V1–V1", "distance_Å": 7.39, "neighbours": 2, "J_meV": 0.2}, {"pair": "V1–V1", "distance_Å": 7.41, "neighbours": 2, "J_meV": -0.05}, {"pair": "V1–V1", "distance_Å": 7.73, "neighbours": 2, "J_meV": 0.03}, {"pair": "V1–V1", "distance_Å": 8.73, "neighbours": 2, "J_meV": 0.11}]}, "structure": {"cell": {"a": 13.851, "b": 6.866, "c": 9.884, "beta": 126.35}, "sites": [["Ge", "4a", 0, 0.2456, 0], ["V", "4a", 0.1199, 0.4023, 0.8116], ["V", "4a", 0.2525, 0.0196, 0.7529], ["V", "4a", 0.3738, 0.3994, 0.6811], ["O", "4a", 0.0108, 0.3586, 0.8379], ["O", "4a", 0.0848, 0.4554, 0.1475], ["O", "4a", 0.144, 0.1157, 0.0877], ["O", "4a", 0.188, 0.1707, 0.8139], ["O", "4a", 0.2508, 0.499, 0.504], ["O", "4a", 0.3257, 0.1645, 0.6955], ["O", "4a", 0.3542, 0.1287, 0.4131], ["O", "4a", 0.4156, 0.4678, 0.3511], ["O", "4a", 0.4866, 0.3719, 0.661]], "relaxed_in": "r²SCAN+U (U = 1 eV on V)", "starting_structure": "a calculated one from the Alexandria database"}, "ground_state": {"method": "r²SCAN+U", "program": "dft", "energy_above_hull_meV_per_atom": 54, "magnetic_order": "ferromagnetic", "kind_of_order_is_decided_in_this_method": false}, "notes_on_the_results": {"notes": ["They are fitted to E = −Σ J e·e over pairs of unit vectors, so a positive J favours parallel spins. There are 9 couplings, out to 8.7 Å, which take in those of longer bonds. Of the couplings, 2 are too small to tell from none, and taken as none. The fit misses the energies by 0.01 meV per spin, where those energies span 3.4 meV per spin.", "All of one atom's couplings add up to: V1 +3.77 meV.", "In the model this order is stable against every small turn, so no spiral, canting or other order lies lower.", "The magnons are from linear spin-wave theory without anisotropy. Their stiffness is the geometric mean of three principal values that run from 18 to 69 meV Å².", "The remaining notes are on the crystal's structure and ground state.", "The magnetic order is undecided, since the lowest states are too close to rank with confidence."]}, "run_times": {"this_property": ["r²SCAN+U single point, 20 runs (spin-polarised): from 22 s (26 atoms, 60 k-points) to 88 s (52 atoms, 30 k-points) on 16 vCPUs (AMD EPYC), summing to 20 min.", "UppASD, classical Heisenberg Monte Carlo temperature scan with the model's ground state and spin waves (2 spins and 14 couplings per cell, supercells of some thousands of spins): 26 s on 16 vCPUs (AMD EPYC).", "Together these used 5.4 vCPU-hours."]}}